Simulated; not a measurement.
{"formula": "BeInCl3", "space_group": "C2/m", "property": "refractive index and optical absorption", "method": {"name": "r²SCAN+rVV10 by independent particles, moved to HSE06's gap, without excitons, local fields, phonons or spin–orbit coupling", "program": "dft", "known_error": "In our tests on 54 crystals with direct gaps over 1.2 eV, it missed the refractive index measured below the gap by 3% on average, while Abbe numbers were about a quarter too high, and absorption near the edge was often only half the measured."}, "notes": ["The onsets share the error of HSE06's gap. In our tests on 31 oxides and halides of Zn, Cd, Ga, In, Ge, Sn or Sb, HSE06's gap was nearly always narrower than the measured one, by 0.55 eV on average.", "Coordinates of k are in the reciprocal axes of the conventional cell.", "The remaining notes are on the crystal's structure and ground state.", "The gap of a halide in r²SCAN+rVV10 is typically 25 to 35% too narrow, by our tests."], "caution": "The crystal's structure or ground state is in some doubt; see the notes after the results.", "structure": {"cell": {"a": 10.652, "b": 8.75, "c": 5.187, "beta": 92.33}, "sites": [["Be", "4g", 0, 0.156, 0], ["In", "4i", 0.327, 0, 0.2227], ["Cl", "4i", 0.1009, 0, 0.7894], ["Cl", "8j", 0.1141, 0.2809, 0.225]], "relaxed_in": "r²SCAN+rVV10", "starting_structure": "a guess, made by putting other elements into another crystal's structure, and relaxing or resizing it with learned potentials"}, "values": {"refractive_index_at_long_wavelengths": 1.94, "electronic_permittivity": 3.78, "refractive_index_at_589_nm": 2.0, "refractive_index_at_589_nm_by_polarisation": {"at 13° from c": 1.98, "at 16° from a": 2.01, "along b": 2.02}, "birefringence_at_long_wavelengths": 0.028, "birefringence_at_589_nm": 0.033, "abbe_number": 22, "onset_of_direct_absorption_at_1_per_μm_eV": 4.29, "onset_above_band_gap_eV": 0.41, "onset_of_direct_absorption_at_10_per_μm_eV": 4.65, "direct_absorption_at_589_nm_per_μm": 0, "efficiency_of_an_ideal_solar_cell_0.5_μm_thick_by_direct_absorption_percent": 0.0}, "ground_state": {"method": "r²SCAN+rVV10", "program": "dft", "energy_above_hull_meV_per_atom": 0, "magnetic_order": "none"}, "notes_on_the_results": {"notes": ["Every transition is moved up by 0.55 eV, which makes the least direct gap 3.88 eV, as in HSE06. That is also its band gap.", "The transition across r²SCAN+rVV10's least direct gap, at the zone-boundary point k = (1, 0, 0), is forbidden or nearly so: its Kane energy 2|p|²/m is under 0.01 eV. The first transition at that point whose mean Kane energy is 1 eV or more lies 0.40 eV higher.", "Direct absorption that is under 1 per μm, but can still matter in a thick piece, begins at the least direct gap of 3.88 eV.", "Some polarisation reaches 1 per μm at 4.27 eV, and at 4.51 eV all of them do, a spread of 0.25 eV. The first polarisation lies at 8° from a and the last nearly perpendicular to the ab plane, 88° apart.", "Up to 11 eV, the mean ε₂, smoothed by 0.1 eV, has peaks of 4.0 at 5.2 eV, 7.0 at 6.2 eV and 3.6 at 7.9 eV.", "The remaining notes are on the crystal's structure and ground state.", "Learned potentials relaxed some other structures of this formula and put them higher, and DFT didn't calculate them, so one may still be lower."]}, "run_times": {"this_property": ["HSE06 single point with band energies (10 atoms, 36 k-points, bands at 3 k-points): 13 s on 16 vCPUs (Intel Xeon).", "r²SCAN+rVV10 single point with independent-particle optics (10 atoms, 64 k-points, 81 bands, k·p interpolation between the k-points): 71 s on 4 vCPUs (Intel Xeon).", "r²SCAN+rVV10 single point with independent-particle optics (10 atoms, 64 k-points, 1 k-point for the optics, 21 empty bands): 36 s on 4 vCPUs (Intel Xeon).", "Together these used 11 vCPU-minutes."]}}